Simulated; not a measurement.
{"material": "amorphous Si₆₅B₃₅ oxide", "nominal_atomic_percent": {"B": 12.39, "O": 64.6, "Si": 23.01}, "how_its_cells_were_made": "The learned potential PET-MAD-S 1.6 cooled 6 melts of about 98 atoms (starting temperature 4400 to 4500 K) at 120 K/ps, with its pressure corrected to DFT's, to 45% of their starting temperature, and then to 300 K in a few ps. VASP, in r²SCAN+rVV10 without spin, then relaxed each glass's atoms and volume at 0 K. Springs kept the hot anions from pairing. So fast a quench leaves more disorder than a real glass has, and the composition may really crystallise or unmix.", "cell": "Number 6 of 6. One cell's values scatter about the glass's.", "atoms_in_the_cell": {"B": 12, "O": 62, "Si": 22}, "structure": {"method": "A learned potential's quench, last relaxed in r²SCAN+rVV10 by our DFT code.", "cubic_cell_side_angstrom": 11.212, "positions_angstrom": {"B": [[9.17, 7.23, 0.04], [11.07, 10.37, 7.63], [2.28, 8.91, 4.73], [9.37, 6.55, 5.15], [2.9, 10.01, 0.29], [2.09, 1.1, 10.71], [7.08, 6.53, 1.03], [0.56, 7.55, 1.64], [4.92, 6.62, 2.22], [4.36, 2.57, 3.15], [9.4, 8.93, 6.26], [11.02, 3.13, 8.71]], "O": [[7.39, 1.95, 9.14], [0.82, 0.94, 10.2], [4.64, 1.64, 2.17], [1.45, 4.19, 5.4], [3.64, 0.37, 6.89], [5.34, 6.16, 3.46], [5.29, 3.55, 3.34], [3.21, 2.53, 3.89], [3.77, 6.99, 9.02], [3.62, 6.96, 2.03], [9.8, 7.0, 1.25], [0.3, 3.25, 7.45], [0.52, 0.2, 2.06], [5.86, 2.81, 0.0], [1.08, 4.31, 0.93], [10.49, 2.4, 1.24], [1.33, 7.9, 9.11], [1.15, 10.82, 7.49], [2.57, 7.63, 4.34], [0.2, 8.82, 2.06], [8.7, 2.84, 4.41], [1.62, 9.86, 3.99], [9.94, 7.65, 10.19], [2.08, 5.32, 7.77], [9.42, 5.24, 5.58], [7.81, 7.06, 11.18], [5.41, 2.39, 6.83], [2.82, 4.86, 10.25], [5.76, 6.82, 1.15], [0.95, 6.64, 2.59], [2.61, 9.88, 1.62], [10.33, 10.72, 8.75], [2.71, 9.26, 5.96], [9.35, 0.69, 2.89], [4.6, 4.61, 8.25], [2.96, 3.01, 7.09], [9.43, 7.58, 6.04], [0.46, 3.69, 9.76], [3.3, 9.54, 8.38], [7.44, 0.56, 4.68], [6.23, 11.12, 6.94], [2.51, 2.38, 10.93], [3.23, 8.87, 10.82], [9.82, 0.16, 0.19], [0.8, 3.13, 3.21], [7.01, 4.76, 4.95], [10.56, 9.52, 6.69], [8.18, 3.44, 6.99], [0.94, 7.27, 0.36], [8.65, 0.9, 7.03], [10.05, 4.66, 2.42], [5.01, 1.08, 9.07], [2.76, 5.03, 3.42], [7.69, 5.75, 1.97], [4.55, 4.63, 5.63], [0.4, 9.65, 10.71], [6.31, 0.53, 0.18], [2.91, 0.04, 10.93], [9.83, 2.5, 8.88], [7.21, 1.94, 2.34], [8.26, 9.66, 6.06], [9.28, 6.83, 3.81]], "Si": [[2.92, 8.32, 9.34], [2.66, 10.33, 7.14], [8.35, 4.03, 5.48], [4.44, 3.68, 6.93], [1.66, 3.97, 6.96], [5.06, 0.9, 7.44], [0.31, 8.08, 10.35], [6.01, 1.74, 1.28], [8.16, 1.53, 3.59], [7.66, 11.16, 6.17], [8.51, 2.21, 8.0], [6.15, 1.59, 10.11], [2.07, 3.69, 4.01], [5.52, 4.81, 4.33], [1.72, 3.8, 10.75], [10.9, 11.01, 10.24], [11.2, 3.66, 1.93], [10.32, 0.84, 1.61], [9.22, 6.02, 2.43], [1.23, 10.01, 2.43], [3.33, 5.46, 8.83], [2.47, 6.58, 3.12]]}}, "density": {"method": "The volume that VASP's r²SCAN+rVV10 gave after the learned potential's quench.", "known_error": "It was 4% from the measured density (root mean square) in 45 oxide glasses and dense films.", "g_per_cm3": 2.05}, "thermal_conductivity": {"method": "Calculated by the harmonic theory of Allen and Feldman, in r²SCAN+rVV10 without spin, by our plane-wave PAW DFT code. That relaxed the cell's atoms again at its volume, to 0.003 eV/Å, and found its force constants by perturbation theory, at 500 eV and Γ. They were interpolated to 4×4×4 wavevectors, with the long-ranged forces of the Born charges. A mode's diffusivity sums its couplings to the others by the heat flux, and we gave that sum's delta function a Gaussian's standard deviation of 1.8 meV, which is four spacings of the lower half of the modes. The modes have Bose–Einstein statistics, and the structure is frozen at every temperature. Anharmonicity, the long free paths of sound waves, any electrons' heat and a film's interfaces are left out.", "known_error": "It usually reads low, and it failed its check on films. For about 55 bulk oxide glasses at room temperature, it gave a median 0.8 of the measured value, and 0.65 to 1.1 for eight in ten. About a quarter of those were measured as diffusivities, which we multiplied by our own heat capacities. For 19 oxide and nitride films the median was 0.8 too, but that range was 0.5 to 1.6, and it predicted the changes between one laboratory's films no better than assuming none. In–Zn and In–Ga–Zn oxides read 0.45 to 0.75, and no oxide of Hf or Zr could be checked. Other temperatures are nearly unchecked, and the cold values can be much lower still, as Si₃N₄'s was at 100 K.", "at_300_k_w_per_m_k": 0.752, "along_x_y_and_z_at_300_k_w_per_m_k": [0.641, 0.673, 0.94], "by_temperature_w_per_m_k": {"100 K": 0.355, "150 K": 0.501, "200 K": 0.608, "250 K": 0.689, "300 K": 0.752, "400 K": 0.842, "500 K": 0.902, "600 K": 0.944}}, "dielectric_response": {"method": "Perturbation theory in r²SCAN+rVV10 by our DFT code, on a shifted 2×2×2 mesh, with the ions' part from the harmonic modes at Γ. One soft mode can dominate that part in a cell.", "known_error": "These weren't themselves checked against measurements. In 356 oxide cells both constants were a median 2% above those of a method in VASP, whose static constant erred by about 25% against measured oxides. That one was 1.6 to 1.8 times too high for five of nine films with much La or Zr, and only 0.4 to 0.6 of the four highest measured constants, those of Nb₂O₅, SrTa₂O₆, LaLuO₃ and a bismuth borate.", "electronic_dielectric_constant": 2.1, "static_dielectric_constant": 3.61, "mean_born_charges_e": {"B": 2.25, "O": -1.56, "Si": 3.17}}, "run_times": ["r²SCAN+rVV10 relaxation, perturbation theory with a field and Allen–Feldman sums in our DFT code (96 atoms): 384 s on 16 vCPUs (AMD EPYC)."]}